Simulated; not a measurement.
{"formula": "AgCd2AlS4", "space_group": "I-42m", "property": "Raman spectrum", "method": {"name": "harmonic modes at Γ, from force constants, Born charges and Raman tensors by perturbation theory in r²SCAN, with Placzek's formula for a powder's areas at 532 nm and 300 K, off resonance", "program": "The DFT code, with our own scripts for the modes, their symmetries and their areas", "known_error": "In our tests on 40 insulators, half of 110 measured Raman lines were met within 1.4%, and nine in ten within 7%; the line of largest area was the one that is measured strongest in 8 of 10 crystals (whose spectra we took from memory), and no efficiency was set against a measured one."}, "notes": ["Strongest means of largest area. Widths aren't calculated, and a narrow line may stand taller.", "Stability away from Γ wasn't calculated.", "The remaining notes are on the crystal's structure and ground state.", "r²SCAN puts Cu's and Ag's filled d levels too high, so such a compound's gap is typically 0.6 to 1.1 eV too narrow, and can close."], "caution": "Some of these results are doubtful; see the notes after them.", "structure": {"cell": {"a": 5.821, "c": 10.988}, "sites": [["Ag", "2a", 0, 0, 0], ["Cd", "4d", 0, 0.5, 0.25], ["Al", "2b", 0, 0, 0.5], ["S", "8i", 0.227, 0.227, 0.3843]], "relaxed_in": "r²SCAN", "starting_structure": "a calculated one, made by putting other elements into a structure from the Materials Project or the Crystallography Open Database and relaxing it with the learned potential PET-OMat"}, "values": {"lines_allowed_by_symmetry": 14, "strongest_line_cm-1": 249, "strongest_line_percent_of_area": 42, "strongest_line_efficiency_1e-9_per_cm_per_sr": 480, "total_efficiency_1e-9_per_cm_per_sr": 1100, "lines": [{"frequency_cm-1": 43, "symmetry": "E", "area_percent_of_strongest": null, "kinetic_energy_and_motion": "Ag 53%, Cd 34%"}, {"frequency_cm-1": 59, "symmetry": "B2", "area_percent_of_strongest": 31, "kinetic_energy_and_motion": "Ag 74%"}, {"frequency_cm-1": 95, "symmetry": "E", "area_percent_of_strongest": 8, "kinetic_energy_and_motion": "Cd 81%"}, {"frequency_cm-1": 154, "symmetry": "E", "area_percent_of_strongest": 72, "kinetic_energy_and_motion": "S 47%, Ag 20%, Al 18%; stretches Ag–S"}, {"frequency_cm-1": 195, "symmetry": "B2", "area_percent_of_strongest": 2, "kinetic_energy_and_motion": "S 48%, Cd 41%; shifts AlS₄ groups"}, {"frequency_cm-1": 229, "symmetry": "B2", "area_percent_of_strongest": 10, "kinetic_energy_and_motion": "S 77%, Al 19%; bends AlS₄ groups"}, {"frequency_cm-1": 244, "symmetry": "E", "area_percent_of_strongest": 4, "kinetic_energy_and_motion": "S 82%; turns AlS₄ groups"}, {"frequency_cm-1": 249, "symmetry": "A1", "area_percent_of_strongest": 100, "kinetic_energy_and_motion": "S 100%; bends AlS₄ groups"}, {"frequency_cm-1": 350, "symmetry": "A1", "area_percent_of_strongest": 6, "kinetic_energy_and_motion": "S 100%; stretches Al–S symmetrically"}, {"frequency_cm-1": 429, "symmetry": "E", "area_percent_of_strongest": 1, "kinetic_energy_and_motion": "Al 60%, S 40%; stretches Al–S antisymmetrically"}], "other_lines_cm-1": [62, 278, 303, 418], "optical_modes_by_where_symmetry_allows_them": {"Raman": "2A1 + 2B1", "Raman and infrared": "4B2 + 6E", "neither Raman nor infrared": "A2"}, "mean_electronic_permittivity": 5.34}, "ground_state": {"method": "r²SCAN", "program": "dft", "energy_above_hull_meV_per_atom": 0, "magnetic_order": "none"}, "notes_on_the_results": {"notes": ["Of the 14 lines, 10 are described in full. What is described has about 99% of the area, and takes in every line above 50 cm⁻¹ that has 3% of the strongest one's area or more.", "Its lines under 50 cm⁻¹ aren't counted among the strongest, in the shares or in the efficiencies. They lie close to the laser's own line, and their areas go nearly as the inverse square of an unsure frequency. As calculated, and in percent of the strongest line above 50 cm⁻¹, the area is under 1 at 43 cm⁻¹.", "With a least direct gap of only 1.86 eV in r²SCAN, the Raman strengths are rough, and in our test a gap of 1.2 eV gave ZnO the wrong strongest line. They grow fast as a gap narrows, so any error in the gap shows in them, and a laser of 2.33 eV that is near the real gap, or above it, gives other strengths, by resonance.", "Polar modes are given at their transverse frequencies, with only the Raman area that is scattered near those. Their longitudinal and oblique waves scatter at other frequencies, up to 459 cm⁻¹, and are left out of the lines, the total and the shares."]}, "run_times": {"this_property": ["r²SCAN DFPT Γ-point phonons, permittivity and Born charges with their ground state (8 atoms, 75 k-points, 144-point k-mesh for the field's response in a reduced basis): 1.8 min on 16 vCPUs (AMD EPYC).", "r²SCAN DFPT Raman tensors and χ⁽²⁾ with their ground state (8 atoms, 4×4×4 k-mesh, 6×6×6 k-mesh for the field's response in a reduced basis): 4.0 min on 16 vCPUs (AMD EPYC).", "Together these used 93 vCPU-minutes."]}}